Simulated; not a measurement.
{"material": "amorphous SiO₂/largely crystalline HfO₂ with an oxide layer of 75% V and 25% Be", "family": "dipole layers between amorphous silica and largely crystalline hafnia", "design": {"dopant": "Be", "codopant": "V", "share": 75}, "added_cations_1e14_per_cm2": {"Be": 1.81, "V": 5.44}, "method": "Learned potentials made this structure. NEP89 quenched the two films, and PET-MAD relaxed them, and then, with every mass set to 25 u, melted the middle of the stack at 5000 K, held it at 3200 K for 4.5 ps, cooled it to 1400 K in 9 ps and then to 100 K, and relaxed it. r²SCAN at 500 eV (PAW, Γ point, dipole correction) then relaxed it for up to 12 steps, towards 0.12 eV/Å. Atoms tagged 0 stayed where the potentials put them, and those tagged 2 moved as one body. The undoped stacks' and crystalline oxides' values were calculated beforehand in the DFT code, with the same PAW files. A threshold shift is the vacuum step of a blank, which is the same stack with a layer of HfO₂, less this stack's.", "check_against_measurements": "This method missed its check: for six elements, differences between mean shifts were 0.32 V off, where 0.25 was allowed and predicting no change gives 0.44. That supports a large change's direction, and not its size. The other quantities are unchecked. No measured shift was compared for Be. No measured shift was compared for V.", "limits": "There is no silicon channel, gate metal or fixed charge, and the layer was put at the interface by hand. The potentials have no explicit long-range electrostatics. PET-MAD's energies favour large dipoles more than r²SCAN's do, so it probably exaggerates differences between layers. The slab's free faces can set its gap. The melt's height is fixed by an assumed volume for each oxide, which the added thickness mostly repeats.", "note": "This is one small glass. Its step scatters from glass to glass by 0.6 to 1.2 V, depending on the layer, so only the mean of many is a prediction. A state's shares are as the DFT code divides it among the atoms, and another division would give other shares.", "zero_of_the_shifts": "The blank only adds HfO₂ to HfO₂, which should shift nothing, yet its vacuum step lies 0.26 ± 0.05 V from that of the stack with no layer, for an unknown cause. So the zero of these shifts is unsure by about that much, and those from the blank were mostly more negative than the measured ones.", "threshold_shift_of_all_cells_V": {"mean": 0.0, "standard_error": 0.072, "cells": 127, "mean_from_the_stack_with_no_layer": 0.265}, "r2SCAN": {"vacuum_step_hafnia_less_silica_eV": -3.252, "slab_gap_eV": 0.543, "highest_filled_state_shares": {"O": 0.94, "Si": 0.03, "Hf": 0.0, "Be": 0.02, "V": 0.0}, "lowest_empty_state_shares": {"O": 0.22, "Si": 0.0, "Hf": 0.03, "Be": 0.0, "V": 0.75}, "threshold_shift_V": 2.456, "largest_force_left_eV_per_angstrom": 0.093, "dopants": {"Be": {"effective_coordination_number": 2.66, "oxygen_bond_angstrom": 1.541, "share_of_its_oxygens_on_Si": 1.0, "share_of_its_oxygens_on_Hf": 0.0}, "V": {"effective_coordination_number": 4.05, "oxygen_bond_angstrom": 1.732, "share_of_its_oxygens_on_Si": 0.12, "share_of_its_oxygens_on_Hf": 0.83}}, "Si_O_Si_bridges": 43, "oxygens_on_one_Si": 10, "O_O_bonds": 0}, "structure_from_the_learned_potentials": {"cell_angstrom": [10.5, 10.5, 29.0], "elements": "O Si O O Si O O O Si O O O Si Si O O Si O O Si Si Si O O O O O O O Si Si O O Si O Si Si O Si O O O O O O O Si O O Si O Si O Si O Si O O O Si O O O Si O O Si Si O O O O O O Hf O O Hf O Hf O Hf O O Hf O O O O O O Hf O O Hf Hf O O Hf O Hf O O O O O O Hf Hf Hf O Hf O Hf Hf O Hf O O O O Hf O O O Hf Hf O O Hf O O O Hf O O Hf O O O Hf O O O Be O O O O O V Be O O O V V O O O V O O O V V O O O", "tags": "1110100111100111100000000110110111001101000010001111101001101001000010112221222212112121221121211111221121111122211211221122122112221211122212211111111111111111111111111", "positions_angstrom": [[10.47, 0.06, 16.616], [8.778, 0.271, 11.406], [6.013, 6.194, 8.943], [5.727, 4.44, 7.174], [5.082, 10.081, 13.039], [9.86, 3.636, 5.775], [4.069, 10.345, 7.513], [7.72, 7.962, 10.482], [0.577, 2.1, 11.658], [6.832, 3.674, 9.433], [5.794, 8.882, 12.167], [3.89, 1.062, 5.171], [5.192, 7.603, 5.959], [7.236, 2.072, 9.399], [0.414, 5.176, 9.973], [3.17, 5.703, 8.788], [1.593, 6.076, 9.179], [2.062, 2.992, 5.523], [9.553, 6.292, 5.933], [6.739, 4.906, 8.332], [4.602, 10.347, 5.968], [10.162, 10.208, 6.401], [0.714, 2.523, 7.711], [4.682, 3.587, 5.087], [3.867, 2.398, 7.429], [8.234, 9.675, 12.448], [4.66, 2.718, 11.852], [0.279, 1.008, 5.603], [8.581, 5.046, 11.545], [8.543, 8.724, 9.275], [3.622, 2.554, 5.81], [1.806, 7.196, 10.348], [3.875, 0.108, 12.085], [7.313, 8.412, 12.014], [6.201, 0.14, 6.136], [4.479, 6.776, 8.802], [3.187, 6.927, 11.254], [0.602, 1.751, 10.084], [4.22, 1.172, 8.455], [3.42, 1.305, 9.836], [7.399, 4.626, 5.199], [4.439, 8.884, 5.261], [8.222, 4.952, 7.646], [5.248, 6.187, 5.164], [8.748, 2.095, 8.727], [1.017, 6.368, 7.64], [5.783, 4.693, 5.582], [9.318, 7.638, 8.268], [1.793, 6.416, 14.669], [10.208, 5.037, 11.463], [5.86, 1.368, 8.815], [3.543, 1.55, 11.466], [9.944, 1.072, 12.198], [8.778, 4.847, 6.099], [7.577, 1.218, 10.776], [7.301, 9.563, 6.638], [8.658, 9.953, 5.86], [0.156, 3.597, 12.038], [3.119, 7.697, 12.662], [10.303, 7.266, 7.024], [7.326, 2.963, 12.746], [10.142, 0.188, 7.955], [4.367, 7.405, 7.329], [7.356, 4.526, 12.519], [7.586, 9.566, 8.241], [0.325, 8.695, 6.37], [10.347, 1.604, 8.722], [0.586, 2.57, 6.095], [5.955, 5.107, 12.049], [6.732, 8.081, 6.236], [9.355, 9.854, 10.156], [4.285, 7.593, 10.176], [8.748, 9.448, 21.899], [5.248, 6.726, 22.098], [1.749, 8.2, 23.484], [3.507, 5.35, 20.226], [3.49, 1.804, 23.908], [10.495, 0.363, 22.378], [5.241, 4.196, 21.902], [10.495, 5.612, 22.385], [9.303, 6.718, 18.206], [5.25, 8.199, 23.488], [5.271, 5.133, 18.269], [9.912, 2.937, 16.56], [6.996, 0.362, 22.385], [0.032, 8.081, 20.151], [6.994, 1.801, 23.913], [6.978, 8.344, 15.502], [10.498, 9.495, 23.851], [1.746, 6.725, 22.096], [6.003, 0.827, 13.343], [8.549, 3.456, 19.864], [1.745, 1.476, 22.092], [7.002, 10.498, 20.269], [8.742, 2.948, 23.489], [1.78, 9.461, 19.706], [3.504, 0.247, 20.175], [4.628, 2.014, 18.134], [3.468, 7.807, 14.61], [6.966, 5.178, 20.268], [1.743, 2.947, 23.485], [7.001, 9.495, 23.861], [1.065, 8.362, 17.962], [0.001, 0.073, 20.186], [3.498, 7.056, 23.908], [3.522, 7.088, 16.51], [3.354, 2.837, 20.226], [5.151, 3.964, 19.854], [8.379, 4.191, 16.092], [3.763, 6.61, 18.298], [10.495, 1.801, 23.909], [3.496, 5.612, 22.383], [8.747, 6.726, 22.097], [0.089, 1.74, 17.877], [1.677, 4.204, 19.762], [8.745, 1.478, 22.096], [8.728, 9.547, 19.808], [8.658, 1.506, 18.64], [3.5, 9.498, 23.859], [10.499, 7.053, 23.912], [8.403, 9.074, 17.825], [6.748, 1.62, 17.816], [5.253, 9.446, 21.903], [5.246, 1.474, 22.099], [5.597, 7.609, 18.269], [8.749, 8.199, 23.486], [6.995, 5.611, 22.386], [0.008, 5.448, 20.241], [7.573, 4.999, 14.185], [3.495, 0.362, 22.382], [6.986, 4.244, 23.862], [1.752, 9.447, 21.898], [3.484, 8.247, 19.56], [5.242, 2.95, 23.487], [0.008, 2.936, 19.688], [8.326, 4.453, 18.208], [5.531, 9.057, 19.724], [8.737, 4.198, 21.904], [7.0, 7.052, 23.913], [1.743, 4.196, 21.902], [7.152, 6.302, 18.511], [10.488, 4.244, 23.859], [3.491, 4.247, 23.86], [1.997, 2.875, 18.178], [4.618, 4.439, 11.766], [0.108, 6.199, 12.579], [7.6, 7.289, 13.187], [2.106, 1.941, 12.106], [5.265, 6.585, 14.496], [3.42, 5.344, 11.507], [6.876, 6.658, 14.684], [6.075, 2.135, 12.635], [7.372, 6.03, 16.423], [2.033, 9.197, 15.468], [10.182, 8.03, 15.235], [7.11, 9.457, 16.763], [0.206, 6.491, 14.322], [1.697, 5.836, 18.458], [1.915, 0.471, 18.325], [6.88, 2.954, 16.455], [0.635, 9.036, 16.308], [7.311, 7.962, 19.94], [6.668, 2.647, 19.666], [5.863, 10.145, 17.94], [3.187, 1.666, 18.921], [0.218, 6.808, 19.003], [7.532, 0.432, 16.203], [4.545, 9.417, 14.417], [9.992, 5.28, 15.193]]}, "structure_after_r2SCAN": {"cell_angstrom": [10.5, 10.5, 29.0], "elements": "O Si O O Si O O O Si O O O Si Si O O Si O O Si Si Si O O O O O O O Si Si O O Si O Si Si O Si O O O O O O O Si O O Si O Si O Si O Si O O O Si O O O Si O O Si Si O O O O O O Hf O O Hf O Hf O Hf O O Hf O O O O O O Hf O O Hf Hf O O Hf O Hf O O O O O O Hf Hf Hf O Hf O Hf Hf O Hf O O O O Hf O O O Hf Hf O O Hf O O O Hf O O Hf O O O Hf O O O Be O O O O O V Be O O O V V O O O V O O O V V O O O", "tags": "1110100111100111100000000110110111001101000010001111101001101001000010112221222212112121221121211111221121111122211211221122122112221211122212211111111111111111111111111", "positions_angstrom": [[10.423, 0.026, 16.334], [8.809, 0.241, 11.378], [6.005, 6.183, 8.962], [5.727, 4.44, 7.174], [5.132, 10.171, 13.015], [9.86, 3.636, 5.775], [4.069, 10.345, 7.513], [7.677, 7.996, 10.408], [0.568, 2.086, 11.66], [6.835, 3.656, 9.426], [5.809, 8.948, 12.155], [3.89, 1.062, 5.171], [5.192, 7.603, 5.959], [7.24, 2.053, 9.382], [0.511, 5.062, 9.896], [3.204, 5.669, 8.797], [1.623, 6.039, 9.123], [2.062, 2.992, 5.523], [9.553, 6.292, 5.933], [6.739, 4.906, 8.332], [4.602, 10.347, 5.968], [10.162, 10.208, 6.401], [0.714, 2.523, 7.711], [4.682, 3.587, 5.087], [3.867, 2.398, 7.429], [8.253, 9.658, 12.432], [4.64, 2.777, 11.804], [0.279, 1.008, 5.603], [8.612, 5.056, 11.33], [8.563, 8.736, 9.241], [3.622, 2.554, 5.81], [1.767, 7.199, 10.257], [3.906, 0.177, 12.084], [7.306, 8.448, 11.921], [6.201, 0.14, 6.136], [4.479, 6.776, 8.802], [3.135, 6.994, 11.176], [0.59, 1.737, 10.094], [4.22, 1.172, 8.455], [3.399, 1.333, 9.827], [7.399, 4.626, 5.199], [4.439, 8.884, 5.261], [8.222, 4.952, 7.646], [5.248, 6.187, 5.164], [8.755, 2.1, 8.724], [1.017, 6.368, 7.64], [5.783, 4.693, 5.582], [9.318, 7.638, 8.268], [1.863, 6.379, 14.476], [10.236, 4.989, 11.33], [5.851, 1.356, 8.83], [3.53, 1.595, 11.44], [9.959, 1.041, 12.21], [8.778, 4.847, 6.099], [7.598, 1.136, 10.721], [7.301, 9.563, 6.638], [8.658, 9.953, 5.86], [0.111, 3.581, 12.028], [3.019, 7.878, 12.51], [10.303, 7.266, 7.024], [7.353, 2.964, 12.483], [10.142, 0.188, 7.955], [4.367, 7.405, 7.329], [7.366, 4.521, 12.253], [7.586, 9.566, 8.241], [0.325, 8.695, 6.37], [10.347, 1.604, 8.722], [0.586, 2.57, 6.095], [5.965, 5.134, 11.853], [6.732, 8.081, 6.236], [9.414, 9.81, 10.16], [4.263, 7.638, 10.141], [8.768, 9.448, 21.507], [5.269, 6.725, 21.706], [1.77, 8.199, 23.092], [3.526, 5.331, 19.857], [3.511, 1.803, 23.516], [10.516, 0.363, 21.986], [5.262, 4.196, 21.51], [10.516, 5.612, 21.993], [9.351, 6.73, 17.818], [5.271, 8.198, 23.097], [5.298, 5.128, 17.91], [9.926, 2.894, 16.226], [7.017, 0.361, 21.993], [0.058, 8.079, 19.785], [7.015, 1.801, 23.521], [7.004, 8.308, 15.171], [10.519, 9.494, 23.459], [1.767, 6.724, 21.704], [6.028, 0.931, 13.328], [8.585, 3.444, 19.495], [1.766, 1.475, 21.7], [7.02, 10.508, 19.886], [8.763, 2.948, 23.097], [1.818, 9.457, 19.316], [3.524, 0.266, 19.795], [4.673, 2.075, 17.793], [3.504, 7.885, 14.396], [6.976, 5.178, 19.901], [1.763, 2.947, 23.093], [7.022, 9.494, 23.469], [1.123, 8.35, 17.612], [0.042, 0.077, 19.786], [3.519, 7.055, 23.516], [3.49, 7.169, 16.274], [3.353, 2.828, 19.856], [5.176, 3.931, 19.456], [8.416, 4.174, 15.766], [3.799, 6.605, 18.009], [10.516, 1.8, 23.517], [3.517, 5.612, 21.991], [8.768, 6.725, 21.705], [0.118, 1.711, 17.522], [1.685, 4.19, 19.369], [8.766, 1.478, 21.704], [8.743, 9.562, 19.408], [8.686, 1.484, 18.303], [3.521, 9.497, 23.468], [10.52, 7.052, 23.52], [8.333, 9.052, 17.469], [6.774, 1.597, 17.46], [5.274, 9.446, 21.511], [5.267, 1.474, 21.707], [5.622, 7.602, 17.946], [8.77, 8.198, 23.094], [7.016, 5.61, 21.994], [0.027, 5.447, 19.863], [7.579, 4.95, 13.933], [3.516, 0.361, 21.99], [7.007, 4.243, 23.471], [1.773, 9.446, 21.506], [3.514, 8.244, 19.264], [5.263, 2.949, 23.096], [0.042, 2.921, 19.329], [8.39, 4.478, 17.874], [5.554, 9.058, 19.356], [8.758, 4.198, 21.513], [7.021, 7.051, 23.522], [1.764, 4.196, 21.51], [7.197, 6.315, 18.168], [10.509, 4.243, 23.467], [3.512, 4.246, 23.468], [2.025, 2.867, 17.791], [4.596, 4.5, 11.689], [0.146, 6.195, 12.387], [7.638, 7.229, 12.971], [2.1, 1.963, 12.115], [5.238, 6.592, 14.238], [3.402, 5.439, 11.544], [6.862, 6.601, 14.409], [6.064, 2.194, 12.532], [7.379, 6.01, 16.121], [2.032, 9.29, 15.137], [10.195, 8.007, 14.961], [7.048, 9.45, 16.391], [0.284, 6.469, 14.109], [1.717, 5.82, 18.089], [1.994, 0.45, 17.914], [6.9, 2.966, 16.16], [0.65, 9.042, 15.976], [7.351, 7.973, 19.602], [6.712, 2.645, 19.309], [5.821, 10.148, 17.588], [3.212, 1.672, 18.525], [0.252, 6.813, 18.629], [7.528, 0.416, 15.84], [4.627, 9.484, 14.406], [10.034, 5.27, 14.969]]}, "run_times": ["melt and quench of 2 cells with the learned potential PET-MAD, 64 runs (169 atoms): 3,076 to 5,686 s each on 4 vCPUs (AMD EPYC, Intel Xeon).", "r²SCAN relaxation, 127 runs (169 atoms): 107 to 1,197 s each on 16 vCPUs (AMD EPYC, Intel Xeon).", "HSE06 single point, 4 runs (169 atoms): 589 to 665 s each on 16 vCPUs (AMD EPYC)."]}